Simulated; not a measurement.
{"series": "Ions by the loss of L from AlCl3L (L neutral), in the gas", "what_changes": "the ligand L", "about": "These values are gathered from the members' own records, and the series may have further members that aren't given here. A pair of members is compared in the methods that have both. The methods disagree on it if two put it in opposite orders, each by more than any stated margin, and it's otherwise too close to tell if one is within that margin. Signs are counted likewise. A percentage is null where the mean size is within the margin. Agreement between methods doesn't show that they're right.", "quantities": [{"quantity": "the threshold at 0 K of dissociative ionisation, in eV", "methods_and_checks": ["A threshold is the least energy that an electron has to bring for the parts at rest, with no barrier or resonance calculated, and a negative one means that the step gives out energy. Single points in PySCF, in a triple-zeta basis with diffuse functions (quadruple zeta for CCSD(T)), on ωB97X-D3(BJ) structures, with a shared spin–orbit shift and, unless the value is vertical, zero-point energy. A member may never have been made. Each ion has the lowest form that any start reached. Other isomers weren't searched for, and may lie lower. The check that follows covers only the members that are marked as within it. On 16 measured thresholds of dissociative ionisation (of halomethanes, three hydrides and three carbonyls), ωB97M-V is off by a mean of 0.25 eV (2.1%), which passes the limit of 3% that was set beforehand, as do its trends."], "members": [{"member": "e⁻ + AlCl3(C2H4) → AlCl3⁺ + C2H4 + 2 e⁻ (L = C2H4, ethylene)", "ωB97M-V": 11.96, "PBE0-D3(BJ)": 11.81, "r²SCAN-D4": 11.7, "B2GP-PLYP-D3(BJ)": 11.93, "CCSD(T)": 12.04}, {"member": "e⁻ + AlCl3(CO) → AlCl3⁺ + CO + 2 e⁻ (L = CO, carbonyl)", "ωB97M-V": 11.85, "PBE0-D3(BJ)": 11.76, "r²SCAN-D4": 11.7, "B2GP-PLYP-D3(BJ)": 11.89, "CCSD(T)": 12.01}, {"member": "e⁻ + AlCl3(PH3) → AlCl3⁺ + PH3 + 2 e⁻ (L = PH3, phosphine)", "ωB97M-V": 12.12, "PBE0-D3(BJ)": 12.06, "r²SCAN-D4": 11.94, "B2GP-PLYP-D3(BJ)": 12.23, "CCSD(T)": 12.3}, {"member": "e⁻ + AlCl3(PMe3) → AlCl3⁺ + PMe3 + 2 e⁻ (L = PMe3, trimethylphosphine)", "ωB97M-V": 12.92, "PBE0-D3(BJ)": 12.9, "r²SCAN-D4": 12.76, "B2GP-PLYP-D3(BJ)": 13.04, "CCSD(T)": 13.08}, {"member": "e⁻ + AlCl3(AsH3) → AlCl3⁺ + AsH3 + 2 e⁻ (L = AsH3, arsine)", "ωB97M-V": 11.99, "PBE0-D3(BJ)": 11.91, "r²SCAN-D4": 11.76, "B2GP-PLYP-D3(BJ)": 12.09, "CCSD(T)": 12.14}, {"member": "e⁻ + AlCl3(NH3) → AlCl3⁺ + NH3 + 2 e⁻ (L = NH3, ammine)", "ωB97M-V": 12.95, "PBE0-D3(BJ)": 12.8, "r²SCAN-D4": 12.72, "B2GP-PLYP-D3(BJ)": 12.97, "CCSD(T)": 13.11}, {"member": "e⁻ + AlCl3(NHMe2) → AlCl3⁺ + HNMe2 + 2 e⁻ (L = NHMe2, dimethylamine)", "ωB97M-V": 13.24, "PBE0-D3(BJ)": 13.06, "r²SCAN-D4": 12.98, "B2GP-PLYP-D3(BJ)": 13.28, "CCSD(T)": 13.43}, {"member": "e⁻ + AlCl3(NMe3) → AlCl3⁺ + NMe3 + 2 e⁻ (L = NMe3, trimethylamine)", "ωB97M-V": 13.27, "PBE0-D3(BJ)": 13.06, "r²SCAN-D4": 12.97, "B2GP-PLYP-D3(BJ)": 13.32, "CCSD(T)": 13.46}, {"member": "e⁻ + AlCl3(py) → AlCl3⁺ + pyridine + 2 e⁻ (L = py, pyridine)", "ωB97M-V": 13.13, "PBE0-D3(BJ)": 12.97, "r²SCAN-D4": 12.89, "B2GP-PLYP-D3(BJ)": 13.19, "CCSD(T)": 13.31}, {"member": "e⁻ + AlCl3(NCMe) → AlCl3⁺ + MeCN + 2 e⁻ (L = NCMe, acetonitrile)", "ωB97M-V": 12.6, "PBE0-D3(BJ)": 12.46, "r²SCAN-D4": 12.4, "B2GP-PLYP-D3(BJ)": 12.65, "CCSD(T)": 12.76}, {"member": "e⁻ + AlCl3(OH2) → AlCl3⁺ + H2O + 2 e⁻ (L = OH2, aqua)", "ωB97M-V": 12.51, "PBE0-D3(BJ)": 12.3, "r²SCAN-D4": 12.26, "B2GP-PLYP-D3(BJ)": 12.49, "CCSD(T)": 12.65}, {"member": "e⁻ + AlCl3(thf) → AlCl3⁺ + THF + 2 e⁻ (L = thf, tetrahydrofuran)", "ωB97M-V": 12.99, "PBE0-D3(BJ)": 12.75, "r²SCAN-D4": 12.71, "B2GP-PLYP-D3(BJ)": 13.03, "CCSD(T)": 13.16}, {"member": "e⁻ + AlCl3(SMe2) → AlCl3⁺ + Me2S + 2 e⁻ (L = SMe2, dimethyl sulfide)", "ωB97M-V": 12.64, "PBE0-D3(BJ)": 12.53, "r²SCAN-D4": 12.42, "B2GP-PLYP-D3(BJ)": 12.69, "CCSD(T)": 12.77}], "agreement": {"margin": 0.05, "all methods": {"on_each_member's_sign": {"agree": 13, "disagree": 0}, "on_each_pair's_order": {"agree": 71, "disagree": 1, "too_close_to_tell": 6}}, "PBE0-D3(BJ) against ωB97M-V": {"on_each_member's_sign": {"agree": 13, "disagree": 0}, "on_each_pair's_order": {"agree": 71, "disagree": 1, "too_close_to_tell": 6}, "mean_difference": -0.138, "mean_absolute_difference_as_percent_of_the_mean_size": 1.1, "mean_absolute_difference_in_changes_between_members_as_percent_of_their_mean_size": 12.8}, "r²SCAN-D4 against ωB97M-V": {"on_each_member's_sign": {"agree": 13, "disagree": 0}, "on_each_pair's_order": {"agree": 71, "disagree": 0, "too_close_to_tell": 7}, "mean_difference": -0.228, "mean_absolute_difference_as_percent_of_the_mean_size": 1.8, "mean_absolute_difference_in_changes_between_members_as_percent_of_their_mean_size": 8.9}, "B2GP-PLYP-D3(BJ) against ωB97M-V": {"on_each_member's_sign": {"agree": 13, "disagree": 0}, "on_each_pair's_order": {"agree": 71, "disagree": 0, "too_close_to_tell": 7}, "mean_difference": 0.0485, "mean_absolute_difference_as_percent_of_the_mean_size": 0.4, "mean_absolute_difference_in_changes_between_members_as_percent_of_their_mean_size": 8.4}, "CCSD(T) against ωB97M-V": {"on_each_member's_sign": {"agree": 13, "disagree": 0}, "on_each_pair's_order": {"agree": 72, "disagree": 0, "too_close_to_tell": 6}, "mean_difference": 0.158, "mean_absolute_difference_as_percent_of_the_mean_size": 1.2, "mean_absolute_difference_in_changes_between_members_as_percent_of_their_mean_size": 5.3}}}, {"quantity": "the threshold at 0 K of dissociative attachment, with the electron on what remains, in eV", "methods_and_checks": ["A threshold is the least energy that an electron has to bring for the parts at rest, with no barrier or resonance calculated, and a negative one means that the step gives out energy. Single points in PySCF, in a triple-zeta basis with diffuse functions (quadruple zeta for CCSD(T)), on ωB97X-D3(BJ) structures, with a shared spin–orbit shift and, unless the value is vertical, zero-point energy. A member may never have been made. Each ion has the lowest form that any start reached. Other isomers weren't searched for, and may lie lower. Thresholds of attachment aren't checked against measurements."], "members": [{"member": "e⁻ + AlCl3(C2H4) → AlCl3⁻ + C2H4 (L = C2H4, ethylene)", "ωB97M-V": -0.67, "PBE0-D3(BJ)": -0.84, "r²SCAN-D4": -0.89, "B2GP-PLYP-D3(BJ)": -0.78, "CCSD(T)": -0.82}, {"member": "e⁻ + AlCl3(CO) → AlCl3⁻ + CO (L = CO, carbonyl)", "ωB97M-V": -0.78, "PBE0-D3(BJ)": -0.89, "r²SCAN-D4": -0.9, "B2GP-PLYP-D3(BJ)": -0.81, "CCSD(T)": -0.86}, {"member": "e⁻ + AlCl3(PH3) → AlCl3⁻ + PH3 (L = PH3, phosphine)", "ωB97M-V": -0.51, "PBE0-D3(BJ)": -0.58, "r²SCAN-D4": -0.66, "B2GP-PLYP-D3(BJ)": -0.47, "CCSD(T)": -0.56}, {"member": "e⁻ + AlCl3(PMe3) → AlCl3⁻ + PMe3 (L = PMe3, trimethylphosphine)", "ωB97M-V": 0.29, "PBE0-D3(BJ)": 0.26, "r²SCAN-D4": 0.16, "B2GP-PLYP-D3(BJ)": 0.34, "CCSD(T)": 0.22}, {"member": "e⁻ + AlCl3(AsH3) → AlCl3⁻ + AsH3 (L = AsH3, arsine)", "ωB97M-V": -0.64, "PBE0-D3(BJ)": -0.74, "r²SCAN-D4": -0.83, "B2GP-PLYP-D3(BJ)": -0.61, "CCSD(T)": -0.72}, {"member": "e⁻ + AlCl3(NH3) → AlCl3⁻ + NH3 (L = NH3, ammine)", "ωB97M-V": 0.33, "PBE0-D3(BJ)": 0.15, "r²SCAN-D4": 0.13, "B2GP-PLYP-D3(BJ)": 0.26, "CCSD(T)": 0.25}, {"member": "e⁻ + AlCl3(NHMe2) → AlCl3⁻ + HNMe2 (L = NHMe2, dimethylamine)", "ωB97M-V": 0.62, "PBE0-D3(BJ)": 0.41, "r²SCAN-D4": 0.38, "B2GP-PLYP-D3(BJ)": 0.58, "CCSD(T)": 0.56}, {"member": "e⁻ + AlCl3(NMe3) → AlCl3⁻ + NMe3 (L = NMe3, trimethylamine)", "ωB97M-V": 0.65, "PBE0-D3(BJ)": 0.42, "r²SCAN-D4": 0.38, "B2GP-PLYP-D3(BJ)": 0.61, "CCSD(T)": 0.6}, {"member": "e⁻ + AlCl3(py) → AlCl3⁻ + pyridine (L = py, pyridine)", "ωB97M-V": 0.5, "PBE0-D3(BJ)": 0.32, "r²SCAN-D4": 0.3, "B2GP-PLYP-D3(BJ)": 0.48, "CCSD(T)": 0.45}, {"member": "e⁻ + AlCl3(NCMe) → AlCl3⁻ + MeCN (L = NCMe, acetonitrile)", "ωB97M-V": -0.02, "PBE0-D3(BJ)": -0.19, "r²SCAN-D4": -0.19, "B2GP-PLYP-D3(BJ)": -0.06, "CCSD(T)": -0.1}, {"member": "e⁻ + AlCl3(OH2) → AlCl3⁻ + H2O (L = OH2, aqua)", "ωB97M-V": -0.12, "PBE0-D3(BJ)": -0.34, "r²SCAN-D4": -0.33, "B2GP-PLYP-D3(BJ)": -0.21, "CCSD(T)": -0.22}, {"member": "e⁻ + AlCl3(thf) → AlCl3⁻ + THF (L = thf, tetrahydrofuran)", "ωB97M-V": 0.37, "PBE0-D3(BJ)": 0.1, "r²SCAN-D4": 0.12, "B2GP-PLYP-D3(BJ)": 0.32, "CCSD(T)": 0.3}, {"member": "e⁻ + AlCl3(SMe2) → AlCl3⁻ + Me2S (L = SMe2, dimethyl sulfide)", "ωB97M-V": 0.01, "PBE0-D3(BJ)": -0.11, "r²SCAN-D4": -0.17, "B2GP-PLYP-D3(BJ)": -0.01, "CCSD(T)": -0.09}], "agreement": {"margin": 0.05, "all methods": {"on_each_member's_sign": {"agree": 11, "disagree": 0, "too_close_to_tell": 2}, "on_each_pair's_order": {"agree": 71, "disagree": 1, "too_close_to_tell": 6}}, "PBE0-D3(BJ) against ωB97M-V": {"on_each_member's_sign": {"agree": 11, "disagree": 0, "too_close_to_tell": 2}, "on_each_pair's_order": {"agree": 71, "disagree": 1, "too_close_to_tell": 6}, "mean_difference": -0.158, "mean_absolute_difference_as_percent_of_the_mean_size": 37.4, "mean_absolute_difference_in_changes_between_members_as_percent_of_their_mean_size": 13.4}, "r²SCAN-D4 against ωB97M-V": {"on_each_member's_sign": {"agree": 11, "disagree": 0, "too_close_to_tell": 2}, "on_each_pair's_order": {"agree": 71, "disagree": 0, "too_close_to_tell": 7}, "mean_difference": -0.195, "mean_absolute_difference_as_percent_of_the_mean_size": 45.9, "mean_absolute_difference_in_changes_between_members_as_percent_of_their_mean_size": 8.9}, "B2GP-PLYP-D3(BJ) against ωB97M-V": {"on_each_member's_sign": {"agree": 11, "disagree": 0, "too_close_to_tell": 2}, "on_each_pair's_order": {"agree": 71, "disagree": 0, "too_close_to_tell": 7}, "mean_difference": -0.03, "mean_absolute_difference_as_percent_of_the_mean_size": 11.4, "mean_absolute_difference_in_changes_between_members_as_percent_of_their_mean_size": 9.2}, "CCSD(T) against ωB97M-V": {"on_each_member's_sign": {"agree": 11, "disagree": 0, "too_close_to_tell": 2}, "on_each_pair's_order": {"agree": 72, "disagree": 0, "too_close_to_tell": 6}, "mean_difference": -0.0785, "mean_absolute_difference_as_percent_of_the_mean_size": 18.5, "mean_absolute_difference_in_changes_between_members_as_percent_of_their_mean_size": 4.9}}}]}